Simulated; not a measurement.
{"formula": "La2MgSn", "space_group": "P4/mmm", "property": "plasma frequency and Fermi velocity", "method": {"name": "r²SCAN", "program": "The DFT code and BoltzTraP2 26.3.1", "known_error": "In our tests on 28 metals, its plasma frequencies missed the measured ones by 13% in the median and were mostly too high, most of all in the magnets Fe and FeSn, at 1.7 and 2.6 times the measured."}, "notes": ["BoltzTraP2 interpolated the bands from 7011 irreducible k-points. The sums over the Fermi surface are at 300 K, without spin–orbit coupling. The plasma frequency is Drude's, unscreened. All electrons are taken to have one mean free path λ, which isn't calculated. Correlations that make electrons heavier are left out."], "caution": "The crystal's structure or ground state is in some doubt; see the notes after the results.", "values": {"plasma_frequency_eV": 2.94, "rms_fermi_velocity_1e5_m_per_s": 4.13, "resistivity_times_mean_free_path_1e-16_ohm_m2": 24.8, "lowest_plasma_frequency_eV": 2.67, "highest_plasma_frequency_eV": 3.06, "resistivity_times_mean_free_path_along_best_axis_1e-16_ohm_m2": 22.7, "resistivity_times_mean_free_path_along_worst_axis_1e-16_ohm_m2": 30.7}, "structure": {"cell": {"a": 5.206, "c": 4.497}, "sites": [["La", "2e", 0, 0.5, 0.5], ["Mg", "1a", 0, 0, 0], ["Sn", "1c", 0.5, 0.5, 0]], "relaxed_in": "r²SCAN", "starting_structure": "a calculated one from the Alexandria database"}, "ground_state": {"method": "r²SCAN", "program": "dft", "energy_above_hull_meV_per_atom": 71, "magnetic_order": "none"}, "notes_on_the_results": {"notes": ["The plasma frequency is 3.06 eV in the ab plane and 2.67 along c, with a root mean square of 2.94. On their own k-mesh, these sums have 0.59 states per eV and atom at the Fermi level.", "The resistivity times λ is 22.7 × 10⁻¹⁶ Ω m² in the ab plane and 30.7 along c, with a harmonic mean of 24.8.", "The remaining notes are on the crystal's structure and ground state.", "Learned potentials relaxed some other structures of this formula and put them higher, and DFT didn't calculate them, so one may still be lower."]}, "run_times": {"this_property": ["r²SCAN single point with band energies, 8 runs (4 atoms, 360 k-points): from 10 s (bands at 70 k-points) to 16 s (bands at 320 k-points) on 4 vCPUs (AMD EPYC), summing to 1.8 min.", "r²SCAN single point with band energies, 4 runs (4 atoms, 360 k-points): from 11 s (bands at 1,050 k-points) to 25 s (bands at 3,506 k-points) on 16 vCPUs (AMD EPYC), summing to 79 s.", "BoltzTraP2, band interpolation and Boltzmann transport, 5 runs (4 atoms, 3 bands): from 3 s (70 irreducible k-points) to 44 s (2,639 irreducible k-points) on 4 vCPUs, summing to 63 s.", "BoltzTraP2, band interpolation and Boltzmann transport (4 atoms, 3 bands, 7,011 irreducible k-points): 4.1 min on 32 vCPUs (AMD EPYC).", "Together these used 2.7 vCPU-hours."]}}